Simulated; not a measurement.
{"material": "amorphous Ge₃₁S₃₆Te₃₃", "nominal_atomic_percent": {"Ge": 31.0, "S": 36.0, "Te": 33.0}, "how_its_cells_were_made": "A learned potential (a NEP) cooled 6 melts of about 100 atoms (starting temperature 1200 K) at 0.7 K/ps, under 0.3 GPa, and another, PET-MAD, annealed them. VASP, in r²SCAN+rVV10 without spin, then relaxed each glass's atoms and volume at 0 K. The melts were cooled under a load, which was chosen to bring six trial glasses near their measured densities. So fast a quench leaves more disorder than a real glass has, and the composition may really crystallise or unmix.", "cell": "Number 4 of 6. One cell's values scatter about the glass's.", "atoms_in_the_cell": {"Ge": 31, "S": 36, "Te": 33}, "structure": {"method": "A learned potential's quench, last relaxed in r²SCAN+rVV10 by our DFT code.", "cubic_cell_side_angstrom": 14.595, "positions_angstrom": {"Ge": [[8.26, 8.24, 9.54], [7.48, 12.44, 6.85], [8.6, 2.5, 0.48], [12.42, 3.81, 6.64], [0.44, 6.46, 1.5], [4.5, 2.77, 8.43], [3.97, 8.98, 1.24], [0.77, 13.38, 12.37], [11.83, 0.46, 5.46], [2.98, 5.71, 7.16], [3.56, 0.63, 13.08], [5.28, 2.76, 14.24], [4.09, 3.14, 4.99], [7.7, 9.99, 6.63], [1.62, 8.35, 7.6], [1.35, 11.67, 9.45], [2.24, 0.4, 9.85], [6.7, 10.45, 13.63], [11.56, 5.56, 3.96], [7.81, 11.39, 9.98], [8.47, 10.38, 3.17], [9.85, 13.29, 7.1], [13.03, 8.11, 12.86], [12.87, 7.51, 7.16], [11.09, 5.94, 9.65], [2.13, 9.26, 2.8], [6.79, 7.07, 0.62], [6.51, 4.12, 2.59], [13.32, 10.86, 11.48], [10.52, 7.8, 6.64], [5.62, 6.81, 12.79]], "S": [[2.07, 13.44, 8.24], [0.35, 0.5, 11.01], [2.64, 10.0, 8.71], [13.71, 11.6, 9.39], [5.79, 4.59, 4.63], [12.82, 7.37, 9.36], [4.01, 14.34, 11.08], [1.38, 6.36, 8.6], [0.15, 9.21, 11.93], [9.49, 6.37, 8.08], [4.68, 4.15, 1.3], [6.47, 12.88, 8.75], [2.04, 11.74, 11.56], [10.7, 3.78, 5.26], [13.41, 12.56, 12.99], [9.93, 9.87, 7.14], [5.32, 7.56, 2.26], [8.03, 5.65, 2.0], [9.92, 7.19, 4.65], [7.49, 2.13, 2.41], [2.36, 2.49, 9.12], [5.25, 0.54, 14.53], [3.32, 7.75, 6.26], [6.25, 8.95, 12.07], [3.52, 2.86, 12.85], [1.87, 14.19, 14.13], [7.25, 3.45, 13.49], [9.94, 0.87, 6.61], [14.36, 9.08, 6.58], [4.81, 5.0, 8.19], [13.46, 5.71, 5.84], [7.11, 9.3, 4.55], [4.8, 1.66, 6.51], [2.24, 4.24, 5.68], [6.62, 8.53, 7.89], [1.44, 7.23, 3.36]], "Te": [[1.36, 0.22, 4.26], [11.75, 1.22, 2.99], [13.91, 1.7, 6.55], [12.85, 5.58, 12.67], [2.97, 10.73, 4.76], [13.31, 8.43, 0.93], [11.09, 9.65, 11.97], [11.18, 11.77, 1.39], [12.11, 3.61, 9.17], [1.85, 5.66, 14.08], [14.15, 4.24, 2.53], [10.98, 9.73, 3.31], [8.49, 9.25, 0.67], [8.41, 12.98, 3.07], [8.64, 2.79, 9.32], [9.97, 5.87, 11.99], [6.17, 1.89, 10.16], [6.25, 13.36, 4.77], [2.96, 8.25, 13.6], [2.61, 12.71, 2.87], [9.55, 0.76, 10.91], [13.12, 13.52, 2.41], [0.31, 2.94, 0.27], [4.92, 11.33, 0.7], [12.13, 2.05, 14.21], [0.42, 10.75, 1.52], [10.21, 12.81, 9.7], [7.24, 5.94, 10.63], [3.0, 1.99, 2.92], [11.96, 12.51, 5.79], [7.51, 12.55, 12.41], [9.6, 0.31, 14.32], [10.56, 4.16, 0.72]]}}, "density": {"method": "The volume that VASP's r²SCAN+rVV10 gave after the learned potential's quench.", "known_error": "It was about 4% under the measured density in 32 chalcogenide glasses and films.", "g_per_cm3": 4.07}, "thermal_conductivity": {"method": "Calculated by the harmonic theory of Allen and Feldman, in r²SCAN+rVV10 without spin, by our plane-wave PAW DFT code. That relaxed the cell's atoms again at its volume, to 0.003 eV/Å, and found its force constants by perturbation theory, at 300 eV and Γ. They were interpolated to 4×4×4 wavevectors, with the long-ranged forces of the Born charges. A mode's diffusivity sums its couplings to the others by the heat flux, and we gave that sum's delta function a Gaussian's standard deviation of 0.45 meV, which is four spacings of the lower half of the modes. The modes have Bose–Einstein statistics, and the structure is frozen at every temperature. Anharmonicity, the long free paths of sound waves, any electrons' heat and a film's interfaces are left out.", "known_error": "It usually reads low, and it failed its check on changes. For about 35 chalcogenide glasses and films at room temperature, it gave a median of about 0.75 of the measured value, and 0.6 to 1.15 for eight in ten. Most bulk selenides read about 0.7, as did Ge₂Sb₂Te₅, the best-measured film, while one laboratory's films and two Te-rich glasses mostly read high. It followed the changes among bulk Ge–Ga–Se glasses, but among like tellurides it did worse than assuming none. Other temperatures are unchecked, and many such glasses soften or crystallise below 600 K.", "at_300_k_w_per_m_k": 0.149, "along_x_y_and_z_at_300_k_w_per_m_k": [0.131, 0.175, 0.141], "by_temperature_w_per_m_k": {"100 K": 0.13, "150 K": 0.14, "200 K": 0.145, "250 K": 0.147, "300 K": 0.149, "400 K": 0.151, "500 K": 0.151, "600 K": 0.152}}, "dielectric_response": {"method": "Perturbation theory in r²SCAN+rVV10 by our DFT code, on one shifted k-point, with the ions' part from the harmonic modes at Γ. One soft mode can dominate that part in a cell.", "known_error": "These weren't checked against measurements, and defect levels in a quenched cell's gap can inflate them. In 99 chalcogenide cells the electronic constant was a median 6% above that of a method in VASP, and the static one 9%.", "electronic_dielectric_constant": 8.7, "static_dielectric_constant": 21.3, "mean_born_charges_e": {"Ge": 2.39, "S": -1.65, "Te": -0.45}}, "run_times": ["r²SCAN+rVV10 relaxation, perturbation theory with a field and Allen–Feldman sums in our DFT code (100 atoms): 863 s on 16 vCPUs (AMD EPYC)."]}